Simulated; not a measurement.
{"formula": "Zr4RhPd", "space_group": "Cmmm", "property": "Bader charges", "method": {"name": "r²SCAN, with Bader's analysis of the density", "program": "our DFT code", "known_error": "In our tests on over 100 crystals, our DFT code's and VASP's mean charges of an element differed by 0.01 e in the median, and by about 0.3 e at most, in perchlorates, where our DFT code's match a calculation with all the electrons."}, "notes": ["A Bader charge is not an oxidation state: in a salt it's usually smaller, and in an alloy it also counts how the atoms share the space.", "Our own script averages the atoms' charges, and gives any maximum of the density on a bond between two like atoms of a non-metal or metalloid to those atoms.", "Electrons between the atoms, as in an electride, count as an atom's unless the density has a maximum there."], "caution": "Some of these results are doubtful; see the notes after them.", "values": {"mean_charges_e": {"Zr": null, "Rh": -1.75, "Pd": -1.48}, "mean_basin_volumes_Å3": {"Zr": 17.2, "Rh": 24.1, "Pd": 22.6}, "electrons_outside_the_atoms_per_formula_unit": null}, "structure": {"cell": {"a": 4.705, "b": 10.666, "c": 4.696}, "sites": [["Zr", "4i", 0, 0.3443, 0], ["Zr", "4j", 0, 0.1541, 0.5], ["Rh", "2a", 0, 0, 0], ["Pd", "2c", 0.5, 0, 0.5]], "relaxed_in": "r²SCAN", "starting_structure": "a calculated one from the Open Quantum Materials Database"}, "ground_state": {"method": "r²SCAN", "program": "our DFT code", "energy_above_hull_meV_per_atom": 0, "magnetic_order": "none"}, "notes_on_the_results": {"notes": ["The density has maxima away from the nuclei, whose 0.44 electrons per formula unit belong to no atom.", "Some are so faint that a small change of the density could remove them. Zr has +0.92 e with them and about +0.81 without, so its charge is not settled."]}, "run_times": {"this_property": ["Our DFT code, r²SCAN single point with Bader charges (6 atoms, 864 k-points): 36 s on 4 vCPUs (AMD EPYC)."]}}